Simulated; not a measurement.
{"molecule": "NF3", "what": "The cross section and rate for the ionisation of nitrogen trifluoride by electrons, with its polarisability, in the gas", "formula": "F3N", "about": "Each species is calculated as one molecule in vacuum, in its lowest form found. Molecules are chosen to fill series, and some have never been made.", "series": ["The ions of MF3, in the gas", "The ions of NF2X, in the gas", "The ions of NX3, in the gas", "The ions of NH₃₋ₙFₙ, in the gas", "The ions of NFₙ, in the gas", "The ions of NF₃₋ₙClₙ, in the gas", "The ions of NF₃₋ₙBrₙ, in the gas"], "method": {"structure": "The lowest form found of the neutral, a singlet, from starts that the learned potential OrbMol-v2 proposed. It was relaxed in ωB97X-D3(BJ), in PySCF.", "cross_section": "The binary-encounter-Bethe (BEB) model of Kim and Rudd (Phys. Rev. A 50, 3954), a formula with no fitted constant, on the binding and kinetic energies of Hartree–Fock orbitals from PySCF 2.15.1. Those are in def2-TZVP. The level with the largest share (99%) of the orbital that ωB97X-D3(BJ)'s ion lacks is moved to ωB97M-V's vertical ionisation energy, as is any that lies above that, and the others keep Hartree–Fock's energies, which are often too deep. The rates depend strongly on those levels, so they're rougher than the peak. It's the total over all the ions that a collision gives, but leaves out excitation followed by autoionisation. Orbitals of like energies are listed together.", "on_G₀W₀'s_levels": "The same sum, on ωB97X-D3(BJ)'s orbitals in that basis, with their binding energies from PySCF's G₀W₀ (density-fitted, by analytic continuation), and with no level moved. Each estimates a band of the photoelectron spectrum, without spin–orbit coupling, though beyond about 20 eV a real band often breaks up into satellites. Levels that DFT puts deeper than 40 eV only keep DFT's energies, and are marked so. A level's make-up is Löwdin's, in the free atoms' orbitals.", "dipole_and_polarisability": "ωB97M-V without its VV10 term, in PySCF, with all electrons in x2c-TZVPPall and diffuse functions. The polarisability is the electronic part alone, from the dipole in small static fields."}, "checks_against_measurements": ["On 13 measured peak cross sections of main-group molecules (etchants, CO2 and halides of Si, Ga, Ge and Sn), BEB on Hartree–Fock's levels is off by a mean of 1.54 Å² (20.6%), and it misses the limits that were set beforehand (20% in values, 50% in their differences, and 85% of those with the right sign). Its mean signed error is -9.8%, and its largest is 3.71 Å². Its differences between related molecules are 38% off, and 10 of the 11 that are clearly not zero have the right sign. On those 13, BEB on G₀W₀'s levels is off by 22.7%, and misses the limits too. On 7 more (alcohols, oxides of nitrogen and C2H2), which are too few to judge, the two are off by 12.5% and 20.6%, or 16.1% and 19.5% with a rough value for SiMe4.", "The rates, and the cross sections away from the peak, aren't checked.", "On 240 measured photoelectron bands up to 20 eV, of 50 small closed-shell molecules with no metal (matched in order), G₀W₀ is off by a mean of 0.24 eV (1.6%) and at most 1.0 eV, which passes the limit of 3% that was set beforehand. On 58 measured first bands of closed shells, many with heavy atoms, G₀W₀ is off by a mean of 0.15 eV (1.3%) and at most 0.5 eV, which passes the limit of 3% that was set beforehand. Radicals' aren't checked.", "On 16 measured polarisabilities (of hydrides, halides, three metallocenes and OsO4), ωB97M-V is off by a mean of 0.31 Å³ (3.6%), which passes the limit of 6% that was set beforehand, as do its trends. Its mean signed error is -2.2%, and its largest is 0.93 Å³. Its differences between related molecules are 11% off, and 23 of the 23 that are clearly not zero have the right sign."], "vertical_ionisation_energy_eV": {"ωB97M-V": 13.5, "PBE0-D3(BJ)": 13.38, "r²SCAN-D4": 13.14, "B2GP-PLYP-D3(BJ)": 13.59, "CCSD(T)": 13.63}, "Hartree–Fock_orbitals_[binding_eV,kinetic_eV,electrons]": [[15.2, 81.3, 2, "moved to the ionisation energy"], [18.6, 94.4, 6], [20.2, 86.8, 4], [23.2, 74.0, 6], [30.5, 90.1, 2], [45.1, 106.5, 4], [48.9, 87.2, 2], [432.8, 602.8, 2], [718.1, 1013.5, 6]], "BEB_cross_section_Å²": {"15 eV": 0.0528, "20 eV": 0.292, "30 eV": 1.46, "50 eV": 3.09, "70 eV": 3.89, "100 eV": 4.35, "200 eV": 4.19, "500 eV": 2.86, "1000 eV": 1.85}, "its_peak": {"eV": 127, "Å²": 4.43}, "BEB_rate_coefficient_for_Maxwellian_electrons_m³_per_s": {"kT = 2 eV": {"value": 8e-18, "with_the_methods'_highest_and_lowest_ionisation_energies": [7.5e-18, 9.7e-18]}, "kT = 3 eV": {"value": 1.3e-16, "with_the_methods'_highest_and_lowest_ionisation_energies": [1.2e-16, 1.4e-16]}, "kT = 5 eV": {"value": 1.6e-15, "with_the_methods'_highest_and_lowest_ionisation_energies": [1.5e-15, 1.6e-15]}, "kT = 10 eV": {"value": 1.4e-14, "with_the_methods'_highest_and_lowest_ionisation_energies": [1.4e-14, 1.5e-14]}}, "on_G₀W₀'s_levels": {"G₀W₀_levels_[binding_eV,kinetic_eV,electrons,make-up]": [[13.7, 85.7, 2, "50% F 2p, 31% N 2p"], [16.1, 98.1, 2, "100% F 2p"], [16.5, 94.9, 4, "100% F 2p"], [17.8, 86.6, 4, "99% F 2p"], [20.3, 66.6, 2, "62% F 2p, 30% N 2p"], [21.5, 78.9, 4, "67% F 2p, 22% N 2p"], [27.1, 95.6, 2, "38% F 2p, 32% F 2s"], [39.4, 106.7, 4, "85% F 2s"], [41.4, 85.1, 2, "62% F 2s, 25% N 2s", "DFT's"], [400.5, 601.9, 2, "100% N 1s", "DFT's"], [676.0, 1012.8, 6, "100% F 1s", "DFT's"]], "BEB_cross_section_Å²": {"15 eV": 0.0428, "20 eV": 0.515, "30 eV": 2.0, "50 eV": 3.83, "70 eV": 4.68, "100 eV": 5.13, "200 eV": 4.83, "500 eV": 3.26, "1000 eV": 2.1}, "its_peak": {"eV": 120, "Å²": 5.18}, "BEB_rate_coefficient_for_Maxwellian_electrons_m³_per_s": {"kT = 2 eV": 1e-17, "kT = 3 eV": 1.8e-16, "kT = 5 eV": 2.2e-15, "kT = 10 eV": 1.9e-14}, "agreement": "Its first level, at 13.69 eV, is 1% above ωB97M-V's vertical ionisation energy. Its peak is 17% above that on Hartree–Fock's levels, and its rate at kT = 3 eV is 43% above theirs."}, "in_ωB97M-V": {"dipole_moment_D": 0.21, "mean_polarisability_Å³": 2.77}, "atoms_in_ωB97X-D3(BJ)_Å": "N 0.000 0.000 0.000; F -0.833 0.748 0.781; F -0.071 0.651 -1.198; F 1.232 0.374 0.456", "run_times": ["ωB97X-D3(BJ) relaxations of a neutral species, with its vibrations, and its single points in four functionals and with spin–orbit coupling, and its ions at that structure, its Hartree–Fock orbitals and its dipole in small fields, in PySCF (4 atoms): 71 s on 4 vCPUs (AMD EPYC).", "ωB97X-D3(BJ) single points of a neutral and its cation, with the neutral's Hartree–Fock orbitals and G0W0 levels, in PySCF (4 atoms): 12 s on 4 vCPUs (AMD EPYC)."]}